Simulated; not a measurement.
{"formula": "SrZn4Si3", "space_group": "P4/mmm", "property": "relaxed structure and formation energy", "method": {"name": "r²SCAN", "program": "dft", "known_error": "On alloys and other crystals with few anions or none in our tests, it missed measured formation enthalpies by 0.05 eV per atom and volumes by 1.5% on average. Its competing phases and elements may have used any of our builds. Put on one zero, their energies agreed within 0.13 meV per atom in nine of ten, but about one magnetic run in fifty ended in another state."}, "notes": ["A learned potential took the relaxation's first steps, and DFT finished it. No distortion of lower symmetry was looked for, except any that an order of spins or orbitals brings, so the crystal may be unstable against one.", "The hull is built from a list of measured and predicted phases of these elements, in the same method. Most of those were relaxed by a learned potential and then loosely by DFT, which in a few left the potential's cell as it was.", "The states at the Fermi level are averaged over about 0.1 eV.", "A label such as Si1 counts that element's sites, in the structure's order.", "The formation energy is relative to fcc Sr (ferromagnetic in r²SCAN, unlike the real metal; the moments lower that metal by about 8 meV per Sr atom), hcp Zn and diamond Si.", "Our list of phases has no other structure of this formula, so none was compared."], "values": {"formation_energy_eV_per_atom": -0.193, "energy_above_hull_meV_per_atom": 61, "cohesive_energy_eV_per_atom": 2.9, "band_gap_eV": 0.0, "states_at_fermi_level_per_eV_per_atom": 0.24, "unenhanced_sommerfeld_coefficient_mJ_per_K2_per_mol_of_atoms": 0.57, "density_g_per_cm3": 4.98, "volume_Å3_per_atom": 18.07, "magnetic_order": "none", "dimensions_of_bonding": 3, "is_polar": false, "nearest_neighbours_Å": {"Si–Si": 2.39, "Zn–Si": 2.52, "Sr–Si": 3.29}, "neighbours": {"Sr": "8 Si at 3.29 Å and 8 Zn at 3.30 Å [2 more Si at 3.85 Å]", "Zn": "4 Si (2 at 2.52 and 2 at 2.56 Å), 5 Zn (1 at 2.73 and 4 at 3.06 Å) and 2 Sr at 3.30 Å", "Si1": "8 Zn at 2.56 Å [cube]", "Si2": "1 Si at 2.39 Å, 4 Zn at 2.52 Å and 4 Sr at 3.29 Å"}, "lowest_mixture_of_other_formulas": [{"formula": "SrZn2Si2", "space_group": "I4/mmm", "share_of_atoms": 0.509, "formation_energy_eV_per_atom": -0.361, "structure_is_by_analogy": true}, {"formula": "Sr4Zn51", "space_group": "R-3", "share_of_atoms": 0.32, "formation_energy_eV_per_atom": -0.219, "structure_is_from": "the Materials Project"}, {"formula": "Si", "share_of_atoms": 0.172}], "energy_above_that_mixture_meV_per_atom": 61}, "structure": {"cell": {"a": 4.333, "c": 7.701}, "sites": [["Sr", "1a", 0, 0, 0], ["Zn", "4i", 0, 0.5, 0.3231], ["Si", "1b", 0, 0, 0.5], ["Si", "2h", 0.5, 0.5, 0.1549]], "relaxed_in": "r²SCAN", "before_relaxation": {"source": "a calculated one from the Alexandria database", "space_group": "P4/mmm", "cell": {"a": 4.39, "c": 7.724}, "sites": [["Sr", "1a", 0, 0, 0], ["Zn", "4i", 0, 0.5, 0.3233], ["Si", "1b", 0, 0, 0.5], ["Si", "2h", 0.5, 0.5, 0.1543]]}}, "notes_on_the_results": {"notes": ["No lower state came from starting with parallel spins.", "Its electrons could fill whole bands, but these overlap the next by at least 0.72 eV."]}, "run_times": {"relaxation_and_ground_state": ["The learned potential PET-MAD, first guess at the structure, which DFT may not use (8 atoms): 13 s on 4 vCPUs (AMD EPYC).", "r²SCAN single point, 5 runs (8 atoms): from 6 s (64 k-points, spin-polarised) to 14 s (640 k-points) on 4 vCPUs (AMD EPYC), summing to 49 s.", "r²SCAN relaxation (8 atoms, 294 k-points, 5 steps): 17 s on 4 vCPUs (AMD EPYC).", "r²SCAN relaxation (8 atoms, 640 k-points, 5 steps): 10 s on 16 vCPUs (AMD EPYC).", "r²SCAN single point with band energies (8 atoms, 294 k-points, bands at 160 k-points): 12 s on 4 vCPUs (AMD EPYC).", "Together these used 8.7 vCPU-minutes."]}}